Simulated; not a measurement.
{"formula": "PtHg", "space_group": "P4/mmm", "property": "sound speeds, the Debye temperature, and rough estimates of the thermal conductivity", "method": {"name": "Christoffel's equation for sound, starting from the crystal as relaxed in revPBE+D3", "program": "dft", "run_in": "revPBE+D3", "by_quantity": ["Debye temperature, longitudinal speed of sound, transverse speed of sound: revPBE+D3, from the elastic constants"], "in_general": "The elastic constants, from strained cells in the ground state's own method, give the speeds and the Debye temperature. Cahill's model gives the conductivity of a glass, and Slack's formula a rough one for the crystal, with no scattering calculated and the anharmonicity guessed from Poisson's ratio. In our test on 51 measured crystals, with r²SCAN's elastic constants, Slack's was typically off by a factor of 2.6, either way. The ground state's own program gives the stresses. Our own scripts fit the elastic constants to them, and apply the published formulas."}, "values": {"longitudinal_sound_speed_of_a_polycrystal_in_km/s": 3.52, "shear_sound_speed_of_a_polycrystal_in_km/s": 1.56, "Debye_mean_of_the_sound_speeds_in_km/s": 1.75, "highest_sound_speed_in_any_direction_in_km/s": 3.65, "lowest_sound_speed_in_any_direction_in_km/s": 1.29, "acoustic_impedance_of_a_polycrystal_in_MRayl": 67.6, "Debye_temperature_from_the_elastic_constants_in_K": 202, "least_lattice_thermal_conductivity_at_300_K_by_Cahill's_model_in_W/(m_K)": 0.53, "lattice_thermal_conductivity_at_300_K_by_Slack's_formula_in_W/(m_K)": null}, "structure": {"cell": {"a": 2.97, "c": 3.878}, "sites": [["Pt", "1a", 0, 0, 0], ["Hg", "1d", 0.5, 0.5, 0.5]], "relaxed_in": "revPBE+D3", "starting_structure": "a measured one from the Crystallography Open Database"}, "notes_on_the_results": {"notes": ["Sound, from the elastic constants by the DFT code's revPBE+D3: in a polycrystal 3.52 km/s lengthwise and 1.56 in shear, from a bulk modulus of 175 GPa, a shear modulus of 46.7 GPa and a density of 19.20 g/cm³. Its acoustic impedance is 67.6 MRayl.", "The three waves' speeds in km/s are 3.63, 1.71 and 1.31 along a; 3.38, 1.71 and 1.71 along c. Over all directions they range from 1.29 to 3.65.", "Debye temperature: 202 K, from a mean speed of 1.75 km/s, which is over the single crystal's directions and weights the slowest waves most.", "Cahill's model gives 0.53 W/(m K) at 300 K for the conductivity that its lattice would have as a glass, which is roughly the least that it could have.", "In revPBE+D3 it is a metal, whose electrons carry and scatter heat, so Slack's estimate is left out."]}, "run_times": {"this_calculation": ["revPBE+D3 relaxation in a fixed cell for the elastic constants, 4 runs (2 atoms, 15,309 k-points, 1 step): 4 to 23 s each on 16 vCPUs, summing to 40 s."]}}